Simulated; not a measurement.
{"formula": "Ti3Fe2Rh", "space_group": "P4/mmm", "property": "magnetic moments under pressure", "method": {"name": "r²SCAN, from cells of slightly less and more volume with the shape and atoms relaxed, at 0 K", "program": "dft", "known_error": "In our tests of r²SCAN on three strongly magnetic metals, the net moment's fall with pressure was within 12% of the measured one in two of them, but three times too small in YFe₂, and in 29 crystals whose d ln m/d ln V was 1 or more, another meta-GGA found no magnetic order in half, and typically differed by a factor of two in the rest."}, "notes": ["The remaining notes are on the crystal's structure and ground state.", "r²SCAN can give a metal moments that are too large, or that the real one lacks, and can choose the wrong order."], "values": {"log_moment_slope_with_log_volume": 3.69, "hydrostatic_bulk_modulus_GPa": 156}, "structure": {"cell": {"a": 3.006, "c": 9.128}, "sites": [["Ti", "1a", 0, 0, 0], ["Ti", "2g", 0, 0, 0.321], ["Fe", "2h", 0.5, 0.5, 0.1665], ["Rh", "1d", 0.5, 0.5, 0.5]], "relaxed_in": "r²SCAN", "starting_structure": "a calculated one from the Alexandria database"}, "ground_state": {"method": "r²SCAN", "program": "dft", "energy_above_hull_meV_per_atom": 0, "magnetic_order": "ferrimagnetic"}, "notes_on_the_results": {"notes": ["With 2% less and more volume (steps of 0.02 in ln V), and the shape and atoms relaxed, in the same magnetic order, the pressure changes by +3.28 and −2.97 GPa, which is a bulk modulus of 156 GPa. Each 1% of volume changes a by 0.32% and c by 0.35%.", "The integral of the spin density's size, which is 0.98 μB per atom, changes by −7.39% when squeezed and by +7.38% when stretched, so d ln m/d ln V is 3.69. The net moment changes by −0.036 and +0.037 μB per formula unit."]}, "run_times": {"this_property": ["r²SCAN relaxation in a fixed cell, 5 runs (6 atoms, 1,024 k-points, spin-polarised): from 12 s (1 step) to 20 s (4 steps) on 16 vCPUs (AMD EPYC), summing to 77 s."]}}